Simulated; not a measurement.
{"formula": "Nb2NiTe2Se4", "space_group": "C2/m", "property": "relaxed structure and formation energy", "method": {"name": "r²SCAN+rVV10", "program": "dft", "known_error": "On layered crystals in our tests, it missed measured formation enthalpies by 0.08 eV per atom and volumes by 1.9% on average. Its competing phases and elements may have used any of our builds. Put on one zero, their energies agreed within 0.13 meV per atom in nine of ten, but about one magnetic run in fifty ended in another state."}, "notes": ["The values with spin–orbit coupling rest on a further run, with no atom moved. All the others leave it out.", "The hull is built from a list of measured and predicted phases of these elements, in the same method. Most of those were relaxed by a learned potential and then loosely by DFT, which in a few left the potential's cell as it was.", "In our tests the cohesive energies of 22 transition metals missed by 0.4 eV per atom on average, and a compound carries its elements' errors in proportion.", "The states at the Fermi level are averaged over about 0.1 eV.", "A label such as Se1 counts that element's sites, in the structure's order.", "Our list of phases has no other structure of this formula, so none was compared."], "values": {"formation_energy_eV_per_atom": -0.633, "energy_above_hull_meV_per_atom": 121, "cohesive_energy_eV_per_atom": 4.44, "band_gap_eV": 0.0, "states_at_fermi_level_per_eV_per_atom": 0.25, "unenhanced_sommerfeld_coefficient_mJ_per_K2_per_mol_of_atoms": 0.58, "density_g_per_cm3": 6.26, "volume_Å3_per_atom": 24.04, "magnetic_order": "none", "formation_energy_with_spin_orbit_eV_per_atom": -0.632, "band_gap_with_spin_orbit_eV": 0.0, "states_at_fermi_level_with_spin_orbit_per_eV_per_atom": 0.25, "dimensions_of_bonding": 2, "is_polar": false, "nearest_neighbours_Å": {"Ni–Se": 2.3, "Ni–Te": 2.51, "Nb–Se": 2.61}, "neighbours": {"Ni": "2 Se at 2.30 Å and 2 Te at 2.51 Å [NiSe₂Te₂ square]", "Nb": "5 Se (2 at 2.61, 2 at 2.63 and 1 at 2.77 Å) and 2 Te at 2.81 Å", "Te": "1 Ni at 2.51 Å and 2 Nb at 2.81 Å", "Se1": "1 Ni at 2.30 Å and 2 Nb at 2.61 Å", "Se2": "3 Nb (2 at 2.63 and 1 at 2.77 Å)"}, "shortest_distances_of_other_pairs_Å": {"Ni–Nb": 3.31, "Ni–Ni": 3.47, "Nb–Nb": 3.47}, "lowest_mixture_of_other_formulas": [{"formula": "NbSe2", "space_group": "P6_3/mmc", "share_of_atoms": 0.667, "formation_energy_eV_per_atom": -1.009, "structure_is_from": "the Materials Project"}, {"formula": "NiTe2", "space_group": "P-3m1", "share_of_atoms": 0.333, "formation_energy_eV_per_atom": -0.245, "structure_is_from": "the Materials Project"}], "energy_above_that_mixture_meV_per_atom": 121}, "structure": {"cell": {"a": 13.379, "b": 3.467, "c": 11.515, "beta": 125.9}, "sites": [["Ni", "2a", 0, 0, 0], ["Nb", "4i", 0.3128, 0, 0.7028], ["Te", "4i", 0.2307, 0, 0.1393], ["Se", "4i", 0.0095, 0, 0.2064], ["Se", "4i", 0.3471, 0, 0.488]], "relaxed_in": "r²SCAN+rVV10", "before_relaxation": {"source": "a calculated one from the Open Quantum Materials Database", "space_group": "C2/m", "cell": {"a": 13.983, "b": 3.459, "c": 11.45, "beta": 125.21}, "sites": [["Ni", "2a", 0, 0, 0], ["Nb", "4i", 0.3214, 0, 0.7092], ["Te", "4i", 0.2199, 0, 0.1294], ["Se", "4i", 0.01, 0, 0.2113], ["Se", "4i", 0.3368, 0, 0.4789]]}}, "notes_on_the_results": {"notes": ["DFT reaches this structure both by itself and after a learned potential has taken the relaxation's first steps. No distortion of lower symmetry was looked for, except any that an order of spins or orbitals brings, so the crystal may be unstable against one.", "Through its 2 Te and 2 Se, Ni shares edges with 4 Nb. Through its 2 Te and 5 Se, Nb shares faces with 2 Nb, and edges with 2 Ni and 2 Nb.", "The strongest bonds, judged by their lengths, form layers, and the shortest contact between those is Te–Se at 3.76 Å.", "The formation energy is relative to ferromagnetic fcc Ni, bcc Nb, trigonal Te and trigonal Se.", "No lower state came from starting with parallel or opposed spins.", "It has no gap, as the valence and conduction bands overlap, by at least 0.51 eV.", "With spin–orbit coupling it has no gap, as the valence and conduction bands overlap by at least 0.51 eV. Without it there is none, as they overlap by at least 0.51 eV. The two overlaps come from different k-points, so a change in them needn't all be the coupling's."]}, "run_times": {"relaxation_and_ground_state": ["The learned potential PET-OMat, first guess at the structure, which DFT may not use (9 atoms): 10 s on 4 vCPUs (AMD EPYC).", "r²SCAN+rVV10 single point, 3 runs (9 atoms): from 19 s (160 k-points, light settings) to 31 s (48 k-points, spin-polarised) on 4 vCPUs (Intel Xeon), summing to 78 s.", "r²SCAN+rVV10 single point, 5 runs (spin-polarised, light settings): from 9 s (9 atoms, 160 k-points) to 25 s (18 atoms, 80 k-points) on 16 vCPUs (Intel Xeon), summing to 89 s.", "r²SCAN+rVV10 relaxation, 5 runs (9 atoms): from 12 s (81 k-points, 6 steps) to 44 s (450 k-points, 7 steps) on 16 vCPUs (Intel Xeon), summing to 1.8 min.", "r²SCAN+rVV10 single point with band energies, 3 runs (9 atoms, 225 k-points): from 9 s (bands at 15 k-points) to 17 s (bands at 296 k-points) on 16 vCPUs (Intel Xeon), summing to 37 s.", "r²SCAN+rVV10 single point with density of states (9 atoms, 108 k-points, 864-point k-mesh for the density of states): 15 s on 16 vCPUs (Intel Xeon).", "r²SCAN+rVV10+SOC single point with density of states (9 atoms, 108 k-points, 864-point k-mesh for the density of states): 34 s on 16 vCPUs (AMD EPYC).", "r²SCAN+rVV10+SOC single point with band energies (9 atoms, 108 k-points, bands at 13 k-points): 20 s on 16 vCPUs (Intel Xeon).", "Together these used 87 vCPU-minutes."]}}